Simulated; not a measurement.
{"formula": "HfPd7P2", "space_group": "I4/mmm", "property": "relaxed structure and formation energy", "method": {"name": "r²SCAN", "program": "dft", "known_error": "On compounds other than oxides and halides in our tests, it missed measured formation enthalpies by 0.06 eV per atom and volumes by 1.6% on average. Its competing phases and elements may have used any of our builds. Put on one zero, their energies agreed within 0.13 meV per atom in nine of ten, but about one magnetic run in fifty ended in another state."}, "notes": ["A learned potential took the relaxation's first steps, and DFT finished it. No distortion of lower symmetry was looked for, except any that an order of spins or orbitals brings, so the crystal may be unstable against one.", "The values with spin–orbit coupling rest on a further run, with no atom moved. All the others leave it out.", "The hull is built from a list of measured and predicted phases of these elements, in the same method. Most of those were relaxed by a learned potential and then loosely by DFT, which in a few left the potential's cell as it was.", "In our tests the cohesive energies of 22 transition metals missed by 0.4 eV per atom on average, and a compound carries its elements' errors in proportion.", "The states at the Fermi level are averaged over about 0.1 eV.", "A label such as Pd1 counts that element's sites, in the structure's order.", "The formation energy is relative to hcp Hf, fcc Pd (ferromagnetic in r²SCAN, unlike the real metal; the moments lower that metal by about 10 meV per Pd atom) and black P (measured enthalpies usually start from red P or else from white P, which lies higher).", "Our list of phases has no other structure of this formula, so none was compared."], "values": {"formation_energy_eV_per_atom": -0.663, "energy_above_hull_meV_per_atom": 16, "cohesive_energy_eV_per_atom": 4.85, "band_gap_eV": 0.0, "states_at_fermi_level_per_eV_per_atom": 0.36, "unenhanced_sommerfeld_coefficient_mJ_per_K2_per_mol_of_atoms": 0.85, "density_g_per_cm3": 10.58, "volume_Å3_per_atom": 15.47, "magnetic_order": "none", "formation_energy_with_spin_orbit_eV_per_atom": -0.661, "band_gap_with_spin_orbit_eV": 0.0, "states_at_fermi_level_with_spin_orbit_per_eV_per_atom": 0.36, "dimensions_of_bonding": 3, "is_polar": false, "nearest_neighbours_Å": {"Pd–P": 2.44, "Hf–Pd": 2.83, "Pd–Pd": 2.83}, "neighbours": {"Hf": "12 Pd at 2.83 Å [cuboctahedron]", "Pd1": "8 Pd at 2.83 Å and 4 Hf at 2.83 Å [cuboctahedron]", "Pd2": "4 P at 2.46 Å and 6 Pd at 2.83 Å [PdP₄ tetrahedron]", "Pd3": "2 P at 2.44 Å (110° apart), 2 Hf at 2.83 Å and 7 Pd at 2.83 Å", "P": "8 Pd (4 at 2.44 and 4 at 2.46 Å) [PPd₈ cube]"}, "lowest_mixture_of_other_formulas": [{"formula": "HfPd5P", "space_group": "P4/mmm", "share_of_atoms": 0.56, "formation_energy_eV_per_atom": -0.747, "structure_is_from": "Alexandria"}, {"formula": "Pd3P", "space_group": "Pnma", "share_of_atoms": 0.4, "formation_energy_eV_per_atom": -0.509, "structure_is_from": "the Materials Project"}, {"formula": "HfP", "space_group": "P6_3/mmc", "share_of_atoms": 0.04, "formation_energy_eV_per_atom": -1.437, "structure_is_from": "the Materials Project"}], "energy_above_that_mixture_meV_per_atom": 16}, "structure": {"cell": {"a": 4.001, "c": 19.327}, "sites": [["Hf", "2a", 0, 0, 0], ["Pd", "2b", 0, 0, 0.5], ["Pd", "4d", 0, 0.5, 0.25], ["Pd", "8g", 0, 0.5, 0.1035], ["P", "4e", 0, 0, 0.3242]], "relaxed_in": "r²SCAN", "before_relaxation": {"source": "a calculated one from the Alexandria database", "space_group": "I4/mmm", "cell": {"a": 4.038, "c": 19.389}, "sites": [["Hf", "2a", 0, 0, 0], ["Pd", "2b", 0, 0, 0.5], ["Pd", "4d", 0, 0.5, 0.25], ["Pd", "8g", 0, 0.5, 0.1034], ["P", "4e", 0, 0, 0.3239]]}}, "notes_on_the_results": {"notes": ["Through its 4 P, Pd2 shares edges with 6 Pd, and corners with 16 Pd (Pd–P–Pd 109 to 179°). Through its 2 P, Pd3 shares an edge with 1 Pd, and corners with 12 Pd (Pd–P–Pd 71 to 179°). That count leaves out Hf.", "The relaxed crystal is itself among the listed phases, one from Alexandria.", "No lower state came from starting with parallel or opposed spins."]}, "run_times": {"relaxation_and_ground_state": ["The learned potential PET-MAD, first guess at the structure, which DFT may not use (10 atoms): 15 s on 4 vCPUs (AMD EPYC).", "r²SCAN single point, 9 runs: from 9 s (10 atoms, 243 k-points, light settings) to 33 s (20 atoms, 100 k-points, spin-polarised, light settings) on 4 vCPUs (AMD EPYC), summing to 2.5 min.", "r²SCAN single point, 2 runs (20 atoms, 100 k-points, spin-polarised, light settings): 14 to 17 s each on 16 vCPUs (AMD EPYC).", "r²SCAN relaxation (10 atoms, 256 k-points, 5 steps): 21 s on 4 vCPUs (AMD EPYC).", "r²SCAN relaxation (10 atoms, 576 k-points, 4 steps): 10 s on 16 vCPUs (AMD EPYC).", "r²SCAN single point with band energies (10 atoms, 288 k-points, bands at 157 k-points): 10 s on 16 vCPUs (AMD EPYC).", "r²SCAN single point with density of states (10 atoms, 147 k-points, 1,176-point k-mesh for the density of states): 19 s on 4 vCPUs (AMD EPYC).", "r²SCAN+SOC single point with density of states (10 atoms, 147 k-points, 1,176-point k-mesh for the density of states): 21 s on 16 vCPUs (AMD EPYC).", "Together these used 33 vCPU-minutes."]}}